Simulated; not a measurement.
{"formula": "K3Pb2NpS6", "space_group": "C2/m", "property": "Mössbauer parameters", "of": {"nucleus": "237Np"}, "method": {"name": "r²SCAN+rVV10", "program": "dft", "known_error": "In our tests its isomer shifts missed 6 measured ones by 6 mm/s on average, of a range of 92."}, "notes": ["The parameters are for atoms at rest. They are calculated with harder PAW data than usual. Velocities are for the γ ray of 59.54 keV. The coupling is eQVzz, for the ground level's tabulated quadrupole moment Q of +3886 mb (Stone, IAEA, INDC(NDS)-0833, 2021).", "The isomer shift is against NpAl₂, from the density at the nucleus by a straight line that is fitted to the measured shifts of 6 sites. So few sites, of which only one is in a metal, make the known error itself unsure. The one of Np(VI) was missed by 16 mm/s when it was left out of the fit. We haven't compared this nucleus's calculated couplings with measured ones.", "Spin–orbit coupling is left out, which can move the gradients at and beside Pb and Np. In our tests it moved some heavy elements' by next to nothing, and Bi's in Bi₂Se₃ by over half.", "The gradients are those of the magnetic state, whose order, uneven filling of the orbitals or slight distortion can give a site a gradient or an asymmetry that the structure's symmetry forbids.", "The remaining notes are on the crystal's structure and ground state.", "A partly filled 5f shell has several states in r²SCAN, and a calculation can end in one that is up to 0.1 eV per atom above the lowest, with another gap and another ranking of the magnetic orders.", "The ground state's moments on neptunium are the spins alone, without the orbital moments that spin–orbit coupling brings. The real moments on neptunium, and their order, may be quite different, or they may vanish.", "r²SCAN puts the filled 5f levels of neptunium too high and the empty ones too low, so the real gap may be much wider than r²SCAN's.", "With spin–orbit coupling a gap in r²SCAN+rVV10 is usually too narrow, so it needn't be nearer the real one than the gap without.", "r²SCAN+rVV10 can choose the wrong magnetic order, or give one to a crystal that really has none."], "structure": {"cell": {"a": 7.289, "b": 12.548, "c": 7.525, "beta": 108.58}, "sites": [["K", "2a", 0, 0, 0], ["K", "4g", 0, 0.3241, 0], ["Pb", "4h", 0, 0.1675, 0.5], ["Np", "2d", 0, 0.5, 0.5], ["S", "4i", 0.2716, 0, 0.7079], ["S", "8j", 0.2218, 0.3491, 0.7097]], "relaxed_in": "r²SCAN+rVV10", "starting_structure": "a calculated one from the Alexandria database"}, "values": {"sites": {"Np": {"isomer_shift_mm_per_s": -19, "quadrupole_coupling_mm_per_s": null}}}, "ground_state": {"method": "r²SCAN+rVV10", "program": "dft", "energy_above_hull_meV_per_atom": 0, "magnetic_order": "antiferromagnetic"}, "notes_on_the_results": {"notes": ["At Np the calculation gives a quadrupole coupling eQVzz of −13.69 mm/s, from Vzz = −6.99 along b and η = 0.93, with Vzz in 10²¹ V/m².", "No quadrupole coupling is given as a value, since the f shell may be partly filled, and this calculation can't be relied on for which of its orbitals are filled.", "No hyperfine field is given, since at Np it usually comes mostly from the 5f electrons' orbital moment, which needs spin–orbit coupling."]}, "run_times": {"this_property": ["r²SCAN+rVV10 single point with electric field gradients (24 atoms, 72 k-points, spin-polarised, 800 eV cutoff): 16 min on 16 vCPUs (Intel Xeon)."]}}